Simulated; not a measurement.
{"formula": "NiAl2Se4", "space_group": "R-3m", "property": "Bader charges", "method": {"name": "r²SCAN+rVV10, with Bader's analysis of the density", "program": "our DFT code", "known_error": "In our tests on over 100 crystals, our DFT code's and VASP's mean charges of an element differed by 0.01 e in the median, and by about 0.3 e at most, in perchlorates, where our DFT code's match a calculation with all the electrons."}, "notes": ["Sites are numbered by element in the order of the structure's list, and are given only where an element's atoms differ by 0.05 e or more.", "A Bader charge is not an oxidation state: in a salt it's usually smaller, and in an alloy it also counts how the atoms share the space.", "Our own script averages the atoms' charges, and gives any maximum of the density on a bond between two like atoms of a non-metal or metalloid to those atoms.", "The remaining notes are on the crystal's structure and ground state.", "Without a U, the gap in r²SCAN+rVV10 of a compound with moments on an open d shell can be several times too narrow.", "r²SCAN+rVV10 can choose the wrong magnetic order, or give one to a crystal that really has none."], "caution": "The crystal's structure or ground state is in some doubt; see the notes after the results.", "structure": {"cell": {"a": 3.778, "c": 38.196}, "sites": [["Ni", "3a", 0, 0, 0], ["Al", "6c", 0, 0, 0.2395], ["Se", "6c", 0, 0, 0.1226], ["Se", "6c", 0, 0, 0.3001]], "relaxed_in": "r²SCAN+rVV10", "starting_structure": "a calculated one from the Alexandria database"}, "values": {"mean_charges_e": {"Ni": 0.74, "Al": 2.19, "Se": -1.28}, "charges_of_unlike_sites_e": {"Se1": -1.5, "Se2": -1.06}, "mean_basin_volumes_Å3": {"Ni": 11.5, "Al": 6.5, "Se": 33.2}}, "ground_state": {"method": "r²SCAN+rVV10", "program": "our DFT code", "energy_above_hull_meV_per_atom": 9, "magnetic_order": "antiferromagnetic"}, "notes_on_the_results": {"notes": ["The remaining notes are on the crystal's structure and ground state.", "A non-collinear magnetic order, of which none was calculated, is likely to be lower.", "In its magnetic order, a distortion strains the crystal by up to 0.3% and shifts atoms by up to 0.03 Å, which is averaged out in the structure that is given."]}, "run_times": {"this_property": ["Our DFT code, r²SCAN+rVV10 single point with Bader charges (28 atoms, 75 k-points, spin-polarised): 90 s on 16 vCPUs (AMD EPYC)."]}}